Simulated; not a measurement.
{"formula": "Li4Co3Ti3Sn2O16", "space_group": "Cm", "property": "magnetic ordering temperature, exchange couplings and magnons", "method": {"name": "r²SCAN+U (U = 2.3 eV on Co and 1.4 eV on Ti) fit to collinear orders' energies, with a classical Monte Carlo", "program": "The DFT code and UppASD 6.0.2", "known_error": "On oxides and fluorides with a U it was mostly too low, and came within a quarter of the measured ordering temperature for 7 of 9 in our first test but only 1 of 11 in a second, where it gave 0.1 to 2 times the measured one, and it was far too high for a ferromagnetic iodide."}, "notes": ["The couplings are from the energies of collinear orders, with the relaxed crystal held. 10 runs were made, in cells of up to 56 atoms. The k-meshes have 16 points.", "The Curie–Weiss temperature is much rougher than an ordering temperature, and can have the wrong sign where couplings compete.", "With the same couplings, quantum spins S would have mean-field and Curie–Weiss temperatures (S + 1)/S times as large as these classical ones.", "With a U the couplings and magnons may still be too strong. Classical spins order too low, which can hide that in the temperature.", "An element's sites are numbered as they come in the structure.", "The values leave out spin–orbit coupling.", "The remaining notes are on the crystal's structure and ground state.", "In our tests on oxides, the gap in r²SCAN with a U missed measured ones by 0.5 eV on average, and was about as often too wide as too narrow.", "r²SCAN+U can choose the wrong magnetic order, or give one to a crystal that really has none."], "caution": "Some of these results are doubtful; see the notes after them.", "values": {"curie_temperature_K": null}, "structure": {"cell": {"a": 10.029, "b": 5.879, "c": 9.637, "beta": 90.13}, "sites": [["Li", "2a", 0, 0, 0], ["Li", "2a", 0.0025, 0, 0.4985], ["Li", "2a", 0.3257, 0, 0.0998], ["Li", "2a", 0.6628, 0, 0.5892], ["Co", "2a", 0.1643, 0, 0.7789], ["Co", "4b", 0.0815, 0.2545, 0.2785], ["Ti", "2a", 0.8275, 0, 0.2768], ["Ti", "4b", 0.4059, 0.2468, 0.7764], ["Sn", "2a", 0.3282, 0, 0.4964], ["Sn", "2a", 0.6516, 0, 0.0064], ["O", "2a", 0.1552, 0, 0.3864], ["O", "2a", 0.3298, 0, 0.8859], ["O", "2a", 0.4799, 0, 0.6581], ["O", "2a", 0.5106, 0, 0.1666], ["O", "2a", 0.6617, 0, 0.3819], ["O", "2a", 0.826, 0, 0.89], ["O", "2a", 0.9939, 0, 0.6852], ["O", "2a", 0.9994, 0, 0.185], ["O", "4b", 0.0646, 0.2486, 0.8967], ["O", "4b", 0.2362, 0.2763, 0.1565], ["O", "4b", 0.261, 0.2326, 0.6447], ["O", "4b", 0.418, 0.261, 0.3901]], "relaxed_in": "r²SCAN+U (U = 2.3 eV on Co and 1.4 eV on Ti)", "starting_structure": "a calculated one from the Alexandria database"}, "ground_state": {"method": "r²SCAN+U", "program": "dft", "energy_above_hull_meV_per_atom": 61, "magnetic_order": "ferromagnetic"}, "notes_on_the_results": {"notes": ["The fit is too poor for any of the figures below to be given as a value. Such a misfit comes from couplings of more than two spins, from orbitals that are filled differently in different orders, or from longer couplings than could be fitted.", "They are fitted to E = −Σ J e·e over pairs of unit vectors, so a positive J favours parallel spins. There are 3 couplings, out to 9.6 Å, which take in those of longer bonds. Of the couplings, 2 are too small to tell from none, and taken as none. The fit misses the energies by 0.17 meV per spin, where those energies span 1.4 meV per spin. The spins are Co1 1.0 μB, by the orders' net moments.", "The chief couplings in meV, each with the first atom's number of such neighbours: Co1–Co1 +0.30 (4 at 5.81 Å).", "All of one atom's couplings add up to: Co1 +1.19 meV.", "In the model this order is stable against every small turn, so no spiral, canting or other order lies lower.", "In a classical Monte Carlo (UppASD) it orders at 1.9 K, against 4.6 K in mean field. In one direction its order has next to no stiffness, since its layers or chains are hardly coupled or since couplings cancel, and a lone layer or chain of such spins never quite orders. So the Monte Carlo's figure is only an estimate: the temperature at which the order spreads across the finite sample that was simulated, or across one of its layers. Whether and where the real crystal orders would depend on its anisotropy and on quantum fluctuations, which are left out. The Curie–Weiss temperature is +4.6 K for these classical spins.", "Magnons, by UppASD's linear spin-wave theory without anisotropy: their band is 4.8 meV wide, and some spins twist almost freely, at least in one direction, so no stiffness is given for the long waves.", "The remaining notes are on the crystal's structure and ground state.", "The crystal's relaxation began in space group P1 with 28 atoms in the primitive cell, and ended within 0.03 Å of the higher symmetry of space group Cm."]}, "run_times": {"this_property": ["r²SCAN+U single point, 10 runs (56 atoms, 16 k-points, spin-polarised): 21 to 37 s each on 16 vCPUs (AMD EPYC), summing to 4.4 min.", "UppASD, classical Heisenberg Monte Carlo temperature scan with the model's ground state and spin waves (1 spin and 2 couplings per cell, supercells of some thousands of spins): 21 s on 16 vCPUs (AMD EPYC).", "Together these used 76 vCPU-minutes."]}}